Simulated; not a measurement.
{"series": "C2H2* → CHC* + H* on RhAl(110)", "what_changes": "the layer that covers the face", "about": "These values are gathered from the members' own records, and the series may have further members that aren't given here. A pair of members is compared in the methods that have both. The methods disagree on it if two put it in opposite orders, each by more than any stated margin, and it's otherwise too close to tell if one is within that margin. Signs are counted likewise. A percentage is null where the mean size is within the margin. Agreement between methods doesn't show that they're right.", "quantities": [{"quantity": "the top above the free molecule, in eV", "methods_and_checks": ["Plane-wave PAW DFT. rev-vdW-DF2 made the structures and vibrations, from starts that learned potentials proposed, and r²SCAN+rVV10, optB88-vdW and RPBE are single points on those structures. optB88-vdW is close kin to rev-vdW-DF2, so their agreement shows little. RPBE has no dispersion, so it binds large fragments too weakly, to the slab and to each other. A star marks what is adsorbed. Energies are electronic, with no zero-point energy unless they say so. PET-MAD ran with D3 dispersion. A covered cell keeps its whole layer, and no barrier to getting through that is counted. Against 15 barriers of small molecules on Ru, Rh, Ir and NiAl, derived from measurements (three are those of functionals that match molecular beams, one of them RPBE), the mean absolute error was 0.41 eV (46% of the mean size) in rev-vdW-DF2, 0.50 (55%) in r²SCAN+rVV10, 0.35 (39%) in optB88-vdW and 0.16 (18%) in RPBE. On average rev-vdW-DF2 put the 7 from the gas 0.56 eV (77%) too low, the 5 splittings on the surface 0.29 eV (31%) too low and the 3 recombinations 0.28 eV (22%) too high. In rev-vdW-DF2, 29 differences between them of over 0.2 eV (0.87 on average) were 58% off, and 86% had the right sign. So rev-vdW-DF2 missed our pass mark (0.2 eV and 25%, with differences under 50% off and 85% right in sign). RPBE met it. Trends between faces are barely tested. No measured case had a halogen, a precursor or a large ligand, or was on Mo or a silicide. That check is of clean faces. Among spectators only two values were checked, water's binding among O on Ru and CO's barrier to burning among O on Rh (with 0.44 of a layer, against the measured 0.5), and the mean absolute error was 0.18 eV (20% of the mean size) in rev-vdW-DF2, 0.33 (37%) in r²SCAN+rVV10, 0.18 (21%) in optB88-vdW and 0.27 (30%) in RPBE. These are too few for a pass."], "members": [{"member": "none", "rev-vdW-DF2": -0.89, "r²SCAN+rVV10": -1.11, "optB88-vdW": -0.7, "RPBE": -0.17}, {"member": "Al*, 16 in the cell, or 15.8 a nm²", "note": "Its own record lists doubts.", "rev-vdW-DF2": -0.29, "r²SCAN+rVV10": -0.27, "optB88-vdW": -0.37, "RPBE": 0.5}], "agreement": {"margin": 0.05, "all methods but RPBE": {"on_each_member's_sign": {"agree": 2, "disagree": 0}, "on_each_pair's_order": {"agree": 1, "disagree": 0}}, "all methods": {"on_each_member's_sign": {"agree": 1, "disagree": 1}, "on_each_pair's_order": {"agree": 1, "disagree": 0}}, "r²SCAN+rVV10 against rev-vdW-DF2": {"on_each_member's_sign": {"agree": 2, "disagree": 0}, "on_each_pair's_order": {"agree": 1, "disagree": 0}, "mean_difference": -0.1, "mean_absolute_difference_as_percent_of_the_mean_size": 20.3, "mean_absolute_difference_in_changes_between_members_as_percent_of_their_mean_size": 40.0}, "optB88-vdW against rev-vdW-DF2": {"on_each_member's_sign": {"agree": 2, "disagree": 0}, "on_each_pair's_order": {"agree": 1, "disagree": 0}, "mean_difference": 0.055, "mean_absolute_difference_as_percent_of_the_mean_size": 22.9, "mean_absolute_difference_in_changes_between_members_as_percent_of_their_mean_size": 45.0}, "RPBE against rev-vdW-DF2": {"on_each_member's_sign": {"agree": 1, "disagree": 1}, "on_each_pair's_order": {"agree": 1, "disagree": 0}, "mean_difference": 0.755, "mean_absolute_difference_as_percent_of_the_mean_size": 128.0, "mean_absolute_difference_in_changes_between_members_as_percent_of_their_mean_size": 11.7}}}]}